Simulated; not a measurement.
{"formula": "SrAg2GaGe", "space_group": "Imm2", "property": "relaxed structure and formation energy", "method": {"name": "r²SCAN", "program": "dft", "known_error": "On alloys and other crystals with few anions or none in our tests, it missed measured formation enthalpies by 0.05 eV per atom and volumes by 1.5% on average. Its competing phases and elements may have used any of our builds. Put on one zero, their energies agreed within 0.13 meV per atom in nine of ten, but about one magnetic run in fifty ended in another state."}, "notes": ["A learned potential took the relaxation's first steps, and DFT finished it. No distortion of lower symmetry was looked for, except any that an order of spins or orbitals brings, so the crystal may be unstable against one.", "The hull is built from a list of measured and predicted phases of these elements, in the same method. Most of those were relaxed by a learned potential and then loosely by DFT, which in a few left the potential's cell as it was.", "In our tests the cohesive energies of 22 transition metals missed by 0.4 eV per atom on average, and a compound carries its elements' errors in proportion.", "The states at the Fermi level are averaged over about 0.1 eV.", "A label such as Ag1 counts that element's sites, in the structure's order.", "The formation energy is relative to fcc Sr (ferromagnetic in r²SCAN, unlike the real metal; the moments lower that metal by about 8 meV per Sr atom), fcc Ag, α-Ga and diamond Ge.", "Our list of phases has no other structure of this formula, so none was compared."], "values": {"formation_energy_eV_per_atom": -0.336, "energy_above_hull_meV_per_atom": 49, "cohesive_energy_eV_per_atom": 3.19, "band_gap_eV": 0.0, "states_at_fermi_level_per_eV_per_atom": 0.37, "unenhanced_sommerfeld_coefficient_mJ_per_K2_per_mol_of_atoms": 0.88, "density_g_per_cm3": 6.79, "volume_Å3_per_atom": 21.8, "magnetic_order": "none", "dimensions_of_bonding": 3, "is_polar": true, "nearest_neighbours_Å": {"Ag–Ge": 2.6, "Ga–Ge": 2.63, "Sr–Ag": 3.36}, "neighbours": {"Sr": "8 Ag (4 at 3.36, 2 at 3.37 and 2 at 3.80 Å), 4 Ge at 3.37 Å and 4 Ga (2 at 3.52 and 2 at 3.65 Å)", "Ag1": "1 Ge at 2.60 Å, 2 Ga at 2.72 Å, 2 Ag at 2.76 Å and 4 Sr at 3.36 Å", "Ag2": "2 Ge at 2.61 Å, 2 Ag at 2.76 Å, 4 Ga at 3.12 Å and 4 Sr (2 at 3.37 and 2 at 3.80 Å)", "Ga": "2 Ge at 2.63 Å, 6 Ag (2 at 2.72 and 4 at 3.12 Å) and 4 Sr (2 at 3.52 and 2 at 3.65 Å)", "Ge": "3 Ag (1 at 2.60 and 2 at 2.61 Å), 2 Ga at 2.63 Å and 4 Sr at 3.37 Å"}, "lowest_mixture_of_other_formulas": [{"formula": "Sr2AgGe3", "space_group": "Fmmm", "share_of_atoms": 0.343, "formation_energy_eV_per_atom": -0.6, "structure_is_from": "OQMD"}, {"formula": "Ag", "share_of_atoms": 0.343}, {"formula": "Sr2Ga3Ge", "space_group": "Fmmm", "share_of_atoms": 0.171, "formation_energy_eV_per_atom": -0.647, "structure_is_from": "OQMD"}, {"formula": "SrGa4", "space_group": "I4/mmm", "share_of_atoms": 0.143, "formation_energy_eV_per_atom": -0.479, "structure_is_from": "the Materials Project"}], "energy_above_that_mixture_meV_per_atom": 49}, "structure": {"cell": {"a": 4.254, "b": 4.525, "c": 11.326}, "sites": [["Sr", "2a", 0, 0, 0], ["Ag", "2a", 0, 0, 0.3864], ["Ag", "2b", 0, 0.5, 0.7305], ["Ga", "2b", 0, 0.5, 0.2527], ["Ge", "2a", 0, 0, 0.6158]], "relaxed_in": "r²SCAN", "before_relaxation": {"source": "a calculated one from the Alexandria database", "space_group": "Imm2", "cell": {"a": 4.315, "b": 4.529, "c": 11.478}, "sites": [["Sr", "2a", 0, 0, 0], ["Ag", "2a", 0, 0, 0.3865], ["Ag", "2b", 0, 0.5, 0.7311], ["Ga", "2b", 0, 0.5, 0.2504], ["Ge", "2a", 0, 0, 0.6137]]}}, "notes_on_the_results": {"notes": ["No lower state came from starting with parallel spins."]}, "run_times": {"relaxation_and_ground_state": ["The learned potential PET-MAD, first guess at the structure, which DFT may not use (5 atoms): 16 s on 4 vCPUs (Intel Xeon).", "r²SCAN single point, 5 runs (5 atoms): from 11 s (288 k-points, light settings) to 40 s (864 k-points) on 4 vCPUs (Intel Xeon), summing to 1.9 min.", "r²SCAN relaxation (5 atoms, 432 k-points, 6 steps): 45 s on 4 vCPUs (Intel Xeon).", "r²SCAN single point with band energies (5 atoms, 400 k-points, bands at 306 k-points): 57 s on 4 vCPUs (Intel Xeon).", "Together these used 16 vCPU-minutes."]}}